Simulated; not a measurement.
{"formula": "YNiSi", "space_group": "Pnma", "property": "phonon spectrum", "method": {"name": "harmonic phonons by finite displacements in r²SCAN", "program": "The DFT code for the forces and phonopy 4.13 for the interpolation, with our own scripts for the force constants and sums", "known_error": "In our tests on crystals that r²SCAN makes metals without moments, the entropy at 298 K was typically 2% from the measured one and at worst 13% too low (13 crystals), the highest optical frequency at Γ, without any longitudinal shift, typically 4% and at worst 14% (14), and the zone's boundary wasn't tested."}, "notes": ["The force constants are from frozen waves at 8 distinct wavevectors, on a superlattice that is at least 8 Å across.", "The electrons are smeared by 0.15 eV, which weakens any anomaly that comes from the Fermi surface.", "On a superlattice under 10 Å across the displacements may be off by 5% or more, since it has few of the long waves on which they rest.", "The sums over the modes are given whether or not the crystal survives to each temperature, and leave out anharmonicity, thermal expansion and the electrons' part.", "The k-points can move a metal's low modes far: in our tests a denser mesh raised one by half in one metal, and made a large imaginary one real in another.", "An instability that the Fermi surface causes between the calculated wavevectors could be missed, as could a weak one to a uniform strain.", "The Debye temperature is that of a Debye spectrum with the same mean frequency, and can lie far from the usual one, which rests on the sound waves.", "The dispersion's lines are in the reciprocal axes of the conventional cell, and run from Γ up to the wave that doubles the primitive cell. A point with * is interpolated, which is least sure for the lowest branches, and can make a real mode imaginary. On a superlattice under 10 Å across, a low mode with * can be off by half or more, as one was in our test of HfVGe.", "Wavevectors q are in the reciprocal axes of the conventional cell.", "The remaining notes are on the crystal's structure and ground state.", "A real form can lie above another if it is made at high pressure or temperature. DFT can also misrank two forms, as r²SCAN puts rutile above anatase, and hcp Co above bcc."], "values": {"has_imaginary_modes": false, "highest_frequency_cm-1": 342, "optical_frequencies_at_gamma_cm-1": [98, 118, 120, 121, 127, 129, 130, 133, 138, 139, 140, 154, 159, 161, 164, 168, 171, 177, 181, 186, 186, 236, 243, 260, 262, 290, 294, 300, 312, 321, 323, 324, 340], "frequencies_at_zone_boundary_cm-1": {"q = (1/2, 0, 1/2)": [71, 71, 92, 92, 105, 105, 118, 118, 128, 128, 131, 131, 154, 154, 157, 157, 161, 161, 170, 170, 183, 183, 184, 184, 235, 235, 258, 258, 298, 298, 298, 298, 322, 322, 332, 332], "q = (0, 0, 1/2)": [77, 77, 87, 87, 105, 105, 116, 116, 123, 123, 141, 141, 142, 142, 148, 148, 158, 158, 174, 174, 183, 183, 189, 189, 239, 239, 261, 261, 297, 297, 300, 300, 320, 320, 332, 332], "q = (1/2, 0, 0)": [77, 77, 78, 78, 100, 100, 121, 121, 136, 136, 141, 141, 148, 148, 152, 152, 158, 158, 174, 174, 178, 178, 184, 184, 237, 237, 260, 260, 293, 293, 308, 308, 321, 321, 334, 334], "q = (0, 1/2, 0)": [88, 88, 109, 109, 112, 112, 120, 120, 127, 127, 128, 128, 157, 157, 165, 165, 170, 170, 175, 175, 178, 178, 179, 179, 246, 246, 252, 252, 297, 297, 303, 303, 330, 330, 342, 342], "q = (0, 1/2, 1/2)": [91, 91, 105, 105, 114, 114, 115, 115, 134, 134, 139, 139, 145, 145, 161, 161, 164, 164, 166, 166, 181, 181, 193, 193, 239, 239, 257, 257, 297, 297, 301, 301, 329, 329, 342, 342], "q = (1/2, 1/2, 0)": [100, 100, 100, 100, 118, 118, 118, 118, 139, 139, 139, 139, 152, 152, 152, 152, 172, 172, 172, 172, 180, 180, 180, 180, 248, 248, 248, 248, 301, 301, 301, 301, 335, 335, 335, 335], "q = (1/2, 1/2, 1/2)": [105, 105, 105, 105, 117, 117, 117, 117, 135, 135, 135, 135, 144, 144, 144, 144, 163, 163, 163, 163, 185, 185, 185, 185, 252, 252, 252, 252, 298, 298, 298, 298, 335, 335, 335, 335]}, "dispersion_cm-1": {"(ζ, 0, 0)": {"ζ = 0": [0, 0, 0, 98, 118, 120, 121, 127, 129, 130, 133, 138, 139, 140, 154, 159, 161, 164, 168, 171, 177, 181, 186, 186, 236, 243, 260, 262, 290, 294, 300, 312, 321, 323, 324, 340], "ζ = 1/4*": [40, 41, 64, 102, 109, 113, 114, 122, 126, 131, 140, 141, 143, 145, 154, 154, 156, 167, 170, 174, 179, 180, 182, 188, 233, 242, 259, 262, 291, 294, 302, 311, 320, 322, 328, 339], "ζ = 1/2": [77, 77, 78, 78, 100, 100, 121, 121, 136, 136, 141, 141, 148, 148, 152, 152, 158, 158, 174, 174, 178, 178, 184, 184, 237, 237, 260, 260, 293, 293, 308, 308, 321, 321, 334, 334]}, "(0, ζ, 0)": {"ζ = 0": [0, 0, 0, 98, 118, 120, 121, 127, 129, 130, 133, 138, 139, 140, 154, 159, 161, 164, 168, 171, 177, 181, 186, 186, 236, 243, 260, 262, 290, 294, 300, 312, 321, 323, 324, 340], "ζ = 1/4*": [64, 76, 94, 108, 116, 116, 118, 124, 131, 132, 134, 135, 143, 144, 148, 150, 159, 168, 169, 171, 171, 185, 188, 189, 239, 242, 258, 261, 290, 297, 301, 309, 325, 332, 334, 338], "ζ = 1/2": [88, 88, 109, 109, 112, 112, 120, 120, 127, 127, 128, 128, 157, 157, 165, 165, 170, 170, 175, 175, 178, 178, 179, 179, 246, 246, 252, 252, 297, 297, 303, 303, 330, 330, 342, 342]}, "(0, 0, ζ)": {"ζ = 0": [0, 0, 0, 98, 118, 120, 121, 127, 129, 130, 133, 138, 139, 140, 154, 159, 161, 164, 168, 171, 177, 181, 186, 186, 236, 243, 260, 262, 290, 294, 300, 312, 321, 323, 324, 340], "ζ = 1/4*": [41, 46, 61, 102, 109, 113, 119, 121, 122, 134, 137, 139, 140, 143, 151, 156, 158, 160, 169, 175, 177, 183, 187, 190, 236, 242, 260, 262, 292, 296, 299, 308, 321, 321, 327, 338], "ζ = 1/2": [77, 77, 87, 87, 105, 105, 116, 116, 123, 123, 141, 141, 142, 142, 148, 148, 158, 158, 174, 174, 183, 183, 189, 189, 239, 239, 261, 261, 297, 297, 300, 300, 320, 320, 332, 332]}}, "density_of_states": {"bin_width_cm-1": 20, "percent_of_modes": [0, 0, 1, 2, 5, 11, 13, 12, 15, 7, 0, 2, 8, 1, 7, 4, 11, 0]}, "mean_frequency_cm-1": 191, "mean_frequency_by_element_cm-1": {"Y": 150, "Ni": 149, "Si": 273}, "debye_temperature_of_the_mean_frequency_K": 366, "widest_gap_cm-1": 40, "branch_groups": [{"branches": 24, "range_cm-1": [0, 193], "kinetic_energy_percent": {"Ni": 48, "Y": 46}}, {"branches": 4, "range_cm-1": [233, 263], "kinetic_energy_percent": {"Si": 85, "Y": 11}}, {"branches": 4, "range_cm-1": [289, 312], "kinetic_energy_percent": {"Si": 89}}, {"branches": 4, "range_cm-1": [320, 342], "kinetic_energy_percent": {"Si": 89}}], "zero_point_energy_meV_per_atom": 35.5, "vibrational_free_energy_meV_per_atom": {"50 K": 35, "100 K": 32, "200 K": 16, "298 K": -10, "600 K": -134, "1000 K": -356}, "vibrational_entropy_J_per_K_mol_atoms": {"50 K": 2.1, "100 K": 8.9, "200 K": 21.4, "298 K": 30.2, "600 K": 46.9, "1000 K": 59.5}, "isochoric_heat_capacity_J_per_K_mol_atoms": {"50 K": 5.6, "100 K": 14.2, "200 K": 21.1, "298 K": 23.0, "600 K": 24.4, "1000 K": 24.8}, "isochoric_specific_heat_at_298_K_J_per_g_K": 0.393, "mean_on_site_force_constant_N_per_m": {"Y": 133, "Ni": 84, "Si": 130}, "rms_displacement_along_one_axis_at_298_K_Å": {"Y": 0.073, "Ni": 0.087, "Si": 0.077}, "rms_displacement_along_one_axis_at_0_K_Å": {"Y": 0.038, "Ni": 0.046, "Si": 0.05}, "rms_displacement_by_axis_at_298_K_Å": {"Y": {"a": 0.07, "b": 0.074, "c": 0.075}, "Ni": {"a": 0.103, "b": 0.077, "c": 0.08}, "Si": {"a": 0.083, "b": 0.07, "c": 0.077}}}, "structure": {"cell": {"a": 6.875, "b": 4.14, "c": 7.15}, "sites": [["Y", "4c", 0.0087, 0.25, 0.2022], ["Ni", "4c", 0.3146, 0.25, 0.9191], ["Si", "4c", 0.1917, 0.25, 0.5881]], "relaxed_in": "r²SCAN", "starting_structure": "a calculated one from the Materials Project"}, "ground_state": {"method": "r²SCAN", "program": "dft", "energy_above_hull_meV_per_atom": 9, "magnetic_order": "none"}, "notes_on_the_results": {"notes": ["The zone's boundary is listed only where a wave doubles the cell. The softest mode there has 61% of its kinetic energy on Y and 30% on Ni. Y moves furthest.", "The remaining notes are on the crystal's structure and ground state.", "The crystal lies 9 meV per atom above another structure of this formula, one built by analogy with a form of CeNiSi, in space group I4_1md."]}, "run_times": {"this_property": ["r²SCAN single point (12 atoms, 384 k-points): 24 s on 4 vCPUs (AMD EPYC).", "r²SCAN single point, 50 runs: from 34 s (12 atoms, 384 k-points) to 3.2 min (24 atoms, 192 k-points) on 16 vCPUs, summing to 77 min.", "phonopy, phonon spectrum and thermal properties from given force constants (12 atoms): 1 s on 4 vCPUs (AMD EPYC).", "phonopy, phonon density of states from given force constants (12 atoms): 1 s on 4 vCPUs (AMD EPYC).", "phonopy, phonon dispersion from given force constants (12 atoms): 1 s on 4 vCPUs (AMD EPYC).", "Together these used 21 vCPU-hours."]}}